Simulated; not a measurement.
{"formula": "Sr3NF3", "space_group": "Pm-3m", "property": "band gap under pressure", "method": {"name": "r²SCAN, from cells of slightly less and more volume with the shape and atoms relaxed, at 0 K", "program": "dft", "known_error": "In our tests of r²SCAN on nine mostly stiff crystals without moments, the gap's dE/d ln V was on average 1.0 eV from the measured one and its dE/dP 7 meV per GPa, though a soft crystal's error per GPa can be many times that."}, "notes": ["The remaining notes are on the crystal's structure and ground state.", "The gap in r²SCAN is typically 20 to 30% too narrow, by our tests."], "caution": "Some of these results are doubtful; see the notes after them.", "structure": {"cell": {"a": 5.144}, "sites": [["Sr", "3c", 0, 0.5, 0.5], ["N", "1b", 0.5, 0.5, 0.5], ["F", "3d", 0.5, 0, 0]], "relaxed_in": "r²SCAN", "starting_structure": "a guess, made by putting other elements into another crystal's structure, and relaxing or resizing it with learned potentials"}, "values": {"gap_slope_with_pressure_meV_per_GPa": 13.6, "gap_slope_with_log_volume_eV": -0.88, "least_direct_gap_slope_with_log_volume_eV": -0.88, "hydrostatic_bulk_modulus_GPa": 64.6}, "ground_state": {"method": "r²SCAN", "program": "dft", "energy_above_hull_meV_per_atom": 86, "band_gap_eV": 1.52, "magnetic_order": "none"}, "notes_on_the_results": {"notes": ["With 2% less and more volume (steps of 0.02 in ln V), and the shape and atoms relaxed, the pressure changes by +1.35 and −1.23 GPa, which is a bulk modulus of 64.6 GPa.", "The r²SCAN gap changes by +17 meV when squeezed and by −18 meV when stretched, so dE/d ln V is −0.88 eV and dE/dP is 13.6 meV per GPa.", "The gap stays direct, so the least direct gap has nearly the same slope.", "A slope of under 1 eV in the volume is within the method's error, so even its sign is unsure."]}, "run_times": {"this_property": ["r²SCAN relaxation in a fixed cell, 3 runs (7 atoms, 7×7×7 k-mesh, 1 step): 5 to 7 s each on 4 vCPUs (AMD EPYC), summing to 19 s.", "r²SCAN single point with band energies, 3 runs (7 atoms, 5×5×5 k-mesh, bands at 14 k-points): 7 to 8 s each on 4 vCPUs (AMD EPYC), summing to 22 s.", "Together these used 2.7 vCPU-minutes."]}}